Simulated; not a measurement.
{"series": "Ions by the loss of Cl from PtCl2L (L neutral), in the gas", "what_changes": "the ligand L", "about": "These values are gathered from the members' own records, and the series may have further members that aren't given here. A pair of members is compared in the methods that have both. The methods disagree on it if two put it in opposite orders, each by more than any stated margin, and it's otherwise too close to tell if one is within that margin. Signs are counted likewise. A percentage is null where the mean size is within the margin. Agreement between methods doesn't show that they're right.", "quantities": [{"quantity": "the threshold at 0 K of dissociative attachment, with the electron on what is lost, in eV", "methods_and_checks": ["A threshold is the least energy that an electron has to bring for the parts at rest, with no barrier or resonance calculated, and a negative one means that the step gives out energy. Single points in PySCF, in a triple-zeta basis with diffuse functions (quadruple zeta for CCSD(T)), on ωB97X-D3(BJ) structures, with a shared spin–orbit shift and, unless the value is vertical, zero-point energy. A member may never have been made. Each ion has the lowest form that any start reached. Other isomers weren't searched for, and may lie lower. Thresholds of attachment aren't checked against measurements."], "members": [{"member": "e⁻ + PtCl2(cod) → PtCl(cod) + Cl⁻ (L = cod, 1,5-cyclooctadiene)", "ωB97M-V": 0.04, "PBE0-D3(BJ)": 0.15, "r²SCAN-D4": 0.16, "B2GP-PLYP-D3(BJ)": 0.2}, {"member": "e⁻ + PtCl2(CO) → PtCl(CO) + Cl⁻ (L = CO, carbonyl)", "ωB97M-V": -1.19, "PBE0-D3(BJ)": -0.97, "r²SCAN-D4": -0.77, "B2GP-PLYP-D3(BJ)": -0.97, "CCSD(T)": -0.98}, {"member": "e⁻ + PtCl2(PMe3) → PtCl(PMe3) + Cl⁻ (L = PMe3, trimethylphosphine)", "note": "The spin–orbit shift, which is only rough for a transition metal's ions, is 0.34 eV for this value.", "ωB97M-V": -0.24, "PBE0-D3(BJ)": -0.05, "r²SCAN-D4": 0.12, "B2GP-PLYP-D3(BJ)": 0.03}, {"member": "e⁻ + PtCl2(tmeda) → PtCl(tmeda) + Cl⁻ (L = tmeda, tetramethylethylenediamine)", "ωB97M-V": 0.45, "PBE0-D3(BJ)": 0.52, "r²SCAN-D4": 0.51, "B2GP-PLYP-D3(BJ)": 0.55}], "agreement": {"margin": 0.05, "all methods": {"on_each_member's_sign": {"agree": 2, "disagree": 1, "too_close_to_tell": 1}, "on_each_pair's_order": {"agree": 5, "disagree": 0, "too_close_to_tell": 1}}, "PBE0-D3(BJ) against ωB97M-V": {"on_each_member's_sign": {"agree": 2, "disagree": 0, "too_close_to_tell": 2}, "on_each_pair's_order": {"agree": 6, "disagree": 0}, "mean_difference": 0.147, "mean_absolute_difference_as_percent_of_the_mean_size": 30.7, "mean_absolute_difference_in_changes_between_members_as_percent_of_their_mean_size": 10.2}, "r²SCAN-D4 against ωB97M-V": {"on_each_member's_sign": {"agree": 2, "disagree": 1, "too_close_to_tell": 1}, "on_each_pair's_order": {"agree": 5, "disagree": 0, "too_close_to_tell": 1}, "mean_difference": 0.24, "mean_absolute_difference_as_percent_of_the_mean_size": 50.0, "mean_absolute_difference_in_changes_between_members_as_percent_of_their_mean_size": 25.4}, "B2GP-PLYP-D3(BJ) against ωB97M-V": {"on_each_member's_sign": {"agree": 2, "disagree": 0, "too_close_to_tell": 2}, "on_each_pair's_order": {"agree": 6, "disagree": 0}, "mean_difference": 0.188, "mean_absolute_difference_as_percent_of_the_mean_size": 39.1, "mean_absolute_difference_in_changes_between_members_as_percent_of_their_mean_size": 11.0}}}, {"quantity": "the threshold at 0 K of dissociative ionisation, in eV", "methods_and_checks": ["A threshold is the least energy that an electron has to bring for the parts at rest, with no barrier or resonance calculated, and a negative one means that the step gives out energy. Single points in PySCF, in a triple-zeta basis with diffuse functions (quadruple zeta for CCSD(T)), on ωB97X-D3(BJ) structures, with a shared spin–orbit shift and, unless the value is vertical, zero-point energy. A member may never have been made. Each ion has the lowest form that any start reached. Other isomers weren't searched for, and may lie lower. The check that follows covers only the members that are marked as within it. On 16 measured thresholds of dissociative ionisation (of halomethanes, three hydrides and three carbonyls), ωB97M-V is off by a mean of 0.25 eV (2.1%), which passes the limit of 3% that was set beforehand, as do its trends."], "members": [{"member": "e⁻ + PtCl2(cod) → PtCl(cod)⁺ + Cl + 2 e⁻ (L = cod, 1,5-cyclooctadiene)", "ωB97M-V": 10.39, "PBE0-D3(BJ)": 10.31, "r²SCAN-D4": 10.37, "B2GP-PLYP-D3(BJ)": 10.32}, {"member": "e⁻ + PtCl2(CO) → PtCl(CO)⁺ + Cl + 2 e⁻ (L = CO, carbonyl)", "ωB97M-V": 12.29, "PBE0-D3(BJ)": 12.43, "r²SCAN-D4": 12.61, "B2GP-PLYP-D3(BJ)": 12.37, "CCSD(T)": 12.31}, {"member": "e⁻ + PtCl2(PMe3) → PtCl(PMe3)⁺ + Cl + 2 e⁻ (L = PMe3, trimethylphosphine)", "ωB97M-V": 10.97, "PBE0-D3(BJ)": 10.95, "r²SCAN-D4": 11.04, "B2GP-PLYP-D3(BJ)": 10.96}, {"member": "e⁻ + PtCl2(tmeda) → PtCl(tmeda)⁺ + Cl + 2 e⁻ (L = tmeda, tetramethylethylenediamine)", "ωB97M-V": 9.97, "PBE0-D3(BJ)": 9.87, "r²SCAN-D4": 9.91, "B2GP-PLYP-D3(BJ)": 9.89}], "agreement": {"margin": 0.05, "all methods": {"on_each_member's_sign": {"agree": 4, "disagree": 0}, "on_each_pair's_order": {"agree": 6, "disagree": 0}}, "PBE0-D3(BJ) against ωB97M-V": {"on_each_member's_sign": {"agree": 4, "disagree": 0}, "on_each_pair's_order": {"agree": 6, "disagree": 0}, "mean_difference": -0.015, "mean_absolute_difference_as_percent_of_the_mean_size": 0.8, "mean_absolute_difference_in_changes_between_members_as_percent_of_their_mean_size": 10.3}, "r²SCAN-D4 against ωB97M-V": {"on_each_member's_sign": {"agree": 4, "disagree": 0}, "on_each_pair's_order": {"agree": 6, "disagree": 0}, "mean_difference": 0.0775, "mean_absolute_difference_as_percent_of_the_mean_size": 1.1, "mean_absolute_difference_in_changes_between_members_as_percent_of_their_mean_size": 16.3}, "B2GP-PLYP-D3(BJ) against ωB97M-V": {"on_each_member's_sign": {"agree": 4, "disagree": 0}, "on_each_pair's_order": {"agree": 6, "disagree": 0}, "mean_difference": -0.02, "mean_absolute_difference_as_percent_of_the_mean_size": 0.6, "mean_absolute_difference_in_changes_between_members_as_percent_of_their_mean_size": 7.2}}}, {"quantity": "the threshold at 0 K of dissociative attachment, with the electron on what remains, in eV", "methods_and_checks": ["A threshold is the least energy that an electron has to bring for the parts at rest, with no barrier or resonance calculated, and a negative one means that the step gives out energy. Single points in PySCF, in a triple-zeta basis with diffuse functions (quadruple zeta for CCSD(T)), on ωB97X-D3(BJ) structures, with a shared spin–orbit shift and, unless the value is vertical, zero-point energy. A member may never have been made. Each ion has the lowest form that any start reached. Other isomers weren't searched for, and may lie lower. Thresholds of attachment aren't checked against measurements."], "members": [{"member": "e⁻ + PtCl2(cod) → PtCl(cod)⁻ (rearranged) + Cl (L = cod, 1,5-cyclooctadiene)", "note": "PtCl(cod)⁻ has 2 stretched or broken Pt–C bonds (3.19, 3.45 Å). So this value isn't comparable with an intact ion's.", "ωB97M-V": 1.86, "PBE0-D3(BJ)": 1.98, "r²SCAN-D4": 2.07, "B2GP-PLYP-D3(BJ)": 1.8}, {"member": "e⁻ + PtCl2(CO) → PtCl(CO)⁻ + Cl (L = CO, carbonyl)", "ωB97M-V": -0.93, "PBE0-D3(BJ)": -0.92, "r²SCAN-D4": -0.88, "B2GP-PLYP-D3(BJ)": -1.28, "CCSD(T)": -1.2}, {"member": "e⁻ + PtCl2(PMe3) → PtCl(PMe3)⁻ + Cl (L = PMe3, trimethylphosphine)", "ωB97M-V": 1.22, "PBE0-D3(BJ)": 1.25, "r²SCAN-D4": 1.24, "B2GP-PLYP-D3(BJ)": 0.98}, {"member": "e⁻ + PtCl2(tmeda) → PtCl(tmeda)⁻ (rearranged) + Cl (L = tmeda, tetramethylethylenediamine)", "note": "PtCl(tmeda)⁻ has 1 stretched or broken Pt–N bond (4.19 Å). So this value isn't comparable with an intact ion's.", "ωB97M-V": 3.09, "PBE0-D3(BJ)": 3.06, "r²SCAN-D4": 3.08, "B2GP-PLYP-D3(BJ)": 2.94}], "agreement": {"margin": 0.05, "all methods": {"on_each_member's_sign": {"agree": 4, "disagree": 0}, "on_each_pair's_order": {"agree": 6, "disagree": 0}}, "PBE0-D3(BJ) against ωB97M-V": {"on_each_member's_sign": {"agree": 4, "disagree": 0}, "on_each_pair's_order": {"agree": 6, "disagree": 0}, "mean_difference": 0.0325, "mean_absolute_difference_as_percent_of_the_mean_size": 2.7, "mean_absolute_difference_in_changes_between_members_as_percent_of_their_mean_size": 3.7}, "r²SCAN-D4 against ωB97M-V": {"on_each_member's_sign": {"agree": 4, "disagree": 0}, "on_each_pair's_order": {"agree": 6, "disagree": 0}, "mean_difference": 0.0675, "mean_absolute_difference_as_percent_of_the_mean_size": 4.1, "mean_absolute_difference_in_changes_between_members_as_percent_of_their_mean_size": 5.4}, "B2GP-PLYP-D3(BJ) against ωB97M-V": {"on_each_member's_sign": {"agree": 4, "disagree": 0}, "on_each_pair's_order": {"agree": 6, "disagree": 0}, "mean_difference": -0.2, "mean_absolute_difference_as_percent_of_the_mean_size": 11.3, "mean_absolute_difference_in_changes_between_members_as_percent_of_their_mean_size": 7.6}}}]}